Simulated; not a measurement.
{"material": "amorphous SiO₂/largely crystalline HfO₂ with an oxide layer of Sm, at 10.9×10¹⁴ cations/cm²", "family": "thinner and thicker dipole layers between amorphous silica and largely crystalline hafnia", "design": {"dopant": "Sm", "codopant": null, "share": 50, "cations": 12}, "added_cations_1e14_per_cm2": {"Sm": 10.88}, "method": "Learned potentials made this structure. NEP89 quenched the two films, and PET-MAD relaxed them, and then, with every mass set to 25 u, melted the middle of the stack at 5000 K, held it at 3200 K for 4.5 ps, cooled it to 1400 K in 9 ps and then to 100 K, and relaxed it. r²SCAN in our DFT code at 500 eV (PAW, Γ point, dipole correction) then relaxed it for up to 12 steps, towards 0.12 eV/Å. Atoms tagged 0 stayed where the potentials put them, and those tagged 2 moved as one body. The undoped stacks' and crystalline oxides' values were calculated beforehand in our DFT code, with the same PAW files. A threshold shift is the vacuum step of a blank, which is the same stack with a layer of HfO₂, less this stack's. The learned potential is poor for open 4f shells, so it melted Y in place of Sm, and only the DFT relaxation tells the two apart. There Sm is trivalent, with its 4f electrons held in the core, so their levels are left out of the gap. The blank's layer has as many cations as this one. What HSE06 adds to the blank is taken from a blank with eight. No cell was tested for whether bonds still join the silica to the hafnia.", "check_against_measurements": "At this dose the method failed its check. With La, Al and Y, mean shifts from the blank were 0.37 V off, where predicting no shift gives 0.29, though the three came out in the measured order. From the stack with no layer, which wasn't the check's zero, they were 0.20 V off. The measured values were interpolated or scaled from other doses, and the other elements and quantities are unchecked at this one. No measured shift was compared for Sm.", "limits": "There is no silicon channel, gate metal or fixed charge, and the layer was put at the interface by hand. The potentials have no explicit long-range electrostatics. PET-MAD's energies favour large dipoles more than r²SCAN's do, so it probably exaggerates differences between layers. The slab's free faces can set its gap. The melt's height is fixed by an assumed volume for each oxide, which the added thickness mostly repeats.", "note": "This is one small glass. Its step scatters from glass to glass by 0.6 to 1.2 V, depending on the layer, so only the mean of many is a prediction. A state's shares are as our DFT code divides it among the atoms, and another division would give other shares.", "caution": "Some of these results are doubtful; see the notes after them.", "zero_of_the_shifts": "The blank only adds HfO₂ to HfO₂, which should shift nothing, yet its vacuum step lies 0.41 ± 0.05 V from that of the stack with no layer, for an unknown cause. So the zero of these shifts is unsure by about that much, and those from the blank were mostly more negative than the measured ones.", "threshold_shift_of_all_cells_V": {"mean": -0.687, "standard_error": 0.083, "cells": 125, "mean_from_the_stack_with_no_layer": -0.275}, "r2SCAN": {"vacuum_step_hafnia_less_silica_eV": -0.824, "slab_gap_eV": 4.209, "highest_filled_state_shares": {"O": 0.95, "Si": 0.0, "Hf": 0.02, "Sm": 0.03}, "lowest_empty_state_shares": {"O": 0.41, "Si": 0.0, "Hf": 0.59, "Sm": 0.01}, "threshold_shift_V": -0.741, "largest_force_left_eV_per_angstrom": 0.105, "dopants": {"Sm": {"effective_coordination_number": 5.48, "oxygen_bond_angstrom": 2.319, "share_of_its_oxygens_on_Si": 0.47, "share_of_its_oxygens_on_Hf": 0.51}}, "Si_O_Si_bridges": 39, "oxygens_on_one_Si": 18, "O_O_bonds": 0}, "structure_from_the_learned_potentials": {"cell_angstrom": [10.5, 10.5, 31.0], "elements": "O O O O O O Si O O O O O Si Si O O Si O O Si O O Si Si O O O Si O Si Si O O O O O Si O O O Si O O Si Si Si O Si Si Si Si Si O O Si Si O O O O O Si O O Si O O O O O O O Hf O Hf Hf O Hf Hf Hf O Hf O O O O O O O Hf Hf O Hf Hf O O O O Hf O O O Hf O O O O Hf O O O O O Hf O O O Hf Hf Hf O Hf O O O Hf Hf O O O O O O O O O O Hf Hf O O O Hf O O O O Sm O O Sm O O O Sm O O Sm Sm O O Sm O O O Sm Sm O Sm Sm Sm O Sm O", "tags": "110111010000111101000011111101010110011010100010111110011111100110000001211121212222122121212111212211212112111221112111122221221122122221211122111111111111111111111111111111", "positions_angstrom": [[6.904, 9.245, 18.43], [5.792, 7.964, 10.996], [5.738, 10.232, 6.367], [3.961, 1.795, 19.838], [8.929, 7.089, 16.992], [4.951, 2.376, 9.677], [6.43, 6.566, 7.595], [2.229, 6.783, 11.791], [1.25, 0.537, 7.48], [0.655, 1.933, 5.36], [3.642, 8.702, 6.805], [6.142, 5.999, 9.117], [6.622, 0.424, 12.644], [5.104, 6.773, 10.127], [10.057, 1.414, 9.227], [7.37, 9.474, 12.556], [0.728, 7.141, 7.996], [2.235, 1.889, 9.554], [9.621, 7.134, 5.45], [8.644, 1.46, 8.334], [10.139, 5.967, 7.754], [3.02, 0.403, 5.687], [3.109, 5.425, 11.947], [0.972, 9.536, 12.919], [8.665, 4.679, 13.668], [3.751, 0.251, 10.803], [10.194, 6.014, 11.868], [4.959, 4.842, 16.705], [0.461, 9.756, 5.254], [6.665, 7.998, 12.383], [0.999, 1.764, 8.517], [4.523, 5.716, 11.198], [2.16, 6.698, 7.344], [0.809, 7.234, 9.617], [6.591, 0.945, 11.106], [4.944, 6.432, 6.881], [1.363, 0.512, 5.864], [7.627, 2.416, 9.19], [0.564, 0.538, 12.562], [7.773, 0.113, 8.108], [3.804, 1.26, 9.554], [8.379, 9.39, 5.938], [8.519, 3.902, 17.099], [7.14, 9.61, 6.995], [4.124, 10.233, 6.745], [3.674, 7.267, 7.516], [2.988, 1.695, 12.924], [10.28, 2.947, 6.345], [0.755, 7.087, 11.227], [9.026, 6.159, 13.02], [2.656, 5.877, 14.883], [6.471, 2.391, 10.353], [2.343, 4.207, 11.309], [0.056, 8.493, 7.401], [9.87, 8.713, 5.948], [3.602, 0.321, 12.406], [0.343, 8.51, 11.869], [3.398, 5.24, 13.565], [6.589, 3.559, 11.431], [9.237, 7.123, 14.294], [8.333, 0.797, 17.536], [9.252, 5.818, 6.397], [8.962, 2.128, 6.883], [7.709, 6.746, 12.238], [7.126, 10.282, 17.127], [9.746, 4.379, 5.754], [3.961, 7.389, 9.111], [6.796, 8.162, 7.658], [7.65, 5.815, 6.803], [4.055, 0.388, 8.238], [0.745, 3.134, 7.66], [5.051, 10.474, 13.09], [5.219, 6.647, 24.215], [6.937, 4.169, 19.756], [7.267, 2.996, 21.541], [9.646, 4.424, 18.662], [5.218, 2.763, 25.689], [6.95, 8.001, 21.656], [3.468, 4.059, 25.319], [10.33, 0.961, 18.126], [1.719, 2.764, 25.691], [6.97, 9.31, 25.316], [10.469, 0.281, 23.93], [6.968, 2.81, 23.734], [3.622, 7.268, 19.769], [5.221, 8.016, 25.686], [5.218, 10.456, 25.741], [0.124, 7.98, 20.461], [3.467, 2.809, 23.734], [3.352, 7.899, 21.673], [3.469, 9.31, 25.316], [6.062, 5.118, 15.557], [6.966, 4.06, 25.319], [10.298, 5.942, 21.375], [4.186, 9.773, 18.841], [1.724, 7.403, 17.752], [3.469, 0.282, 23.927], [3.391, 5.134, 16.201], [8.717, 6.646, 24.216], [10.472, 8.06, 23.73], [1.78, 2.066, 22.007], [5.204, 6.661, 22.054], [10.469, 9.307, 25.318], [0.681, 4.38, 20.392], [3.47, 5.532, 23.93], [9.267, 6.068, 19.649], [9.59, 2.525, 19.344], [1.718, 6.646, 24.214], [8.762, 1.565, 22.141], [9.005, 4.082, 21.66], [5.452, 3.96, 21.818], [8.719, 8.015, 25.687], [8.718, 10.456, 25.746], [5.379, 5.349, 20.327], [5.086, 1.432, 22.1], [10.342, 9.428, 17.922], [10.47, 2.807, 23.737], [10.404, 2.524, 21.317], [10.374, 9.506, 21.674], [3.626, 2.883, 21.512], [2.08, 9.363, 21.405], [5.22, 1.396, 24.216], [3.47, 8.059, 23.732], [1.718, 5.205, 25.742], [5.218, 5.206, 25.743], [5.184, 8.02, 18.492], [1.718, 1.396, 24.218], [8.72, 2.765, 25.691], [6.56, 7.112, 19.833], [4.952, 5.739, 18.129], [8.715, 5.206, 25.745], [6.967, 5.532, 23.929], [0.218, 1.906, 16.409], [6.972, 8.06, 23.731], [1.718, 8.014, 25.685], [6.971, 0.284, 23.928], [1.72, 10.455, 25.744], [5.299, 0.41, 20.363], [10.468, 4.06, 25.32], [3.533, 4.498, 20.236], [5.237, 9.156, 21.383], [8.584, 6.751, 22.166], [8.721, 1.397, 24.22], [10.466, 5.532, 23.931], [0.711, 4.578, 17.543], [0.639, 9.388, 14.505], [2.678, 9.553, 12.919], [3.759, 1.284, 17.544], [1.063, 5.648, 15.032], [2.767, 7.471, 14.99], [4.278, 8.971, 14.871], [0.731, 2.951, 13.943], [7.318, 9.454, 15.79], [3.27, 0.295, 15.686], [1.833, 9.152, 19.058], [4.962, 3.303, 17.229], [5.839, 7.738, 13.749], [0.347, 7.689, 15.945], [10.205, 3.955, 15.498], [0.078, 0.463, 20.418], [5.245, 7.915, 16.569], [8.873, 8.083, 18.896], [8.393, 9.246, 21.145], [1.75, 6.612, 22.099], [7.031, 1.63, 13.624], [1.196, 2.571, 11.955], [7.019, 2.618, 18.064], [5.876, 0.814, 17.234], [2.46, 5.541, 18.465], [1.4, 1.047, 14.807], [7.285, 7.273, 15.551], [1.81, 0.701, 18.276], [6.701, 3.747, 13.506], [6.88, 1.554, 20.077]]}, "structure_after_r2SCAN": {"cell_angstrom": [10.5, 10.5, 31.0], "elements": "O O O O O O Si O O O O O Si Si O O Si O O Si O O Si Si O O O Si O Si Si O O O O O Si O O O Si O O Si Si Si O Si Si Si Si Si O O Si Si O O O O O Si O O Si O O O O O O O Hf O Hf Hf O Hf Hf Hf O Hf O O O O O O O Hf Hf O Hf Hf O O O O Hf O O O Hf O O O O Hf O O O O O Hf O O O Hf Hf Hf O Hf O O O Hf Hf O O O O O O O O O O Hf Hf O O O Hf O O O O Sm O O Sm O O O Sm O O Sm Sm O O Sm O O O Sm Sm O Sm Sm Sm O Sm O", "tags": "110111010000111101000011111101010110011010100010111110011111100110000001211121212222122121212111212211212112111221112111122221221122122221211122111111111111111111111111111111", "positions_angstrom": [[6.994, 9.137, 18.341], [5.855, 8.079, 10.886], [5.738, 10.232, 6.367], [4.113, 1.694, 19.901], [9.08, 7.011, 16.923], [4.942, 2.456, 9.56], [6.43, 6.566, 7.595], [2.29, 6.83, 11.826], [1.25, 0.537, 7.48], [0.655, 1.933, 5.36], [3.642, 8.702, 6.805], [6.142, 5.999, 9.117], [6.59, 0.561, 12.568], [5.146, 6.838, 10.115], [10.057, 1.422, 9.227], [7.368, 9.632, 12.492], [0.728, 7.141, 7.996], [2.251, 1.941, 9.508], [9.621, 7.134, 5.45], [8.644, 1.46, 8.334], [10.139, 5.967, 7.754], [3.02, 0.403, 5.687], [3.2, 5.49, 11.963], [0.954, 9.618, 12.783], [8.48, 4.883, 13.562], [3.777, 0.323, 10.758], [10.292, 5.961, 11.819], [5.034, 4.858, 16.742], [0.461, 9.756, 5.254], [6.766, 8.125, 12.251], [0.999, 1.764, 8.517], [4.626, 5.83, 11.262], [2.16, 6.698, 7.344], [0.867, 7.212, 9.604], [6.556, 1.063, 11.028], [4.944, 6.432, 6.881], [1.363, 0.512, 5.864], [7.643, 2.466, 9.126], [0.55, 0.601, 12.347], [7.773, 0.113, 8.108], [3.813, 1.318, 9.51], [8.379, 9.39, 5.938], [8.554, 3.909, 17.166], [7.14, 9.61, 6.995], [4.124, 10.233, 6.745], [3.674, 7.267, 7.516], [2.947, 1.81, 12.827], [10.28, 2.947, 6.345], [0.826, 7.088, 11.211], [9.069, 6.273, 12.889], [2.802, 5.936, 14.888], [6.451, 2.488, 10.245], [2.468, 4.281, 11.278], [0.056, 8.493, 7.401], [9.87, 8.713, 5.948], [3.572, 0.422, 12.349], [0.358, 8.516, 11.789], [3.542, 5.253, 13.573], [6.58, 3.703, 11.254], [9.388, 7.163, 14.186], [8.38, 0.665, 17.406], [9.252, 5.818, 6.397], [8.962, 2.128, 6.883], [7.936, 7.021, 11.988], [7.134, 10.184, 17.045], [9.746, 4.379, 5.754], [3.961, 7.389, 9.111], [6.796, 8.162, 7.658], [7.65, 5.815, 6.803], [4.055, 0.388, 8.238], [0.745, 3.134, 7.66], [5.037, 10.597, 13.024], [5.393, 6.481, 24.251], [7.127, 4.06, 19.831], [7.437, 2.833, 21.572], [9.735, 4.289, 18.724], [5.392, 2.597, 25.724], [7.108, 7.873, 21.7], [3.642, 3.893, 25.354], [10.377, 0.931, 17.998], [1.893, 2.598, 25.726], [7.144, 9.144, 25.352], [10.643, 0.114, 23.966], [7.142, 2.644, 23.77], [3.752, 7.185, 19.824], [5.395, 7.85, 25.722], [5.392, 10.29, 25.776], [0.275, 7.87, 20.541], [3.641, 2.643, 23.769], [3.502, 7.779, 21.721], [3.643, 9.144, 25.352], [6.115, 5.117, 15.582], [7.14, 3.894, 25.354], [10.466, 5.819, 21.396], [4.298, 9.696, 18.881], [1.86, 7.389, 17.791], [3.643, 0.116, 23.962], [3.496, 5.193, 16.22], [8.891, 6.48, 24.252], [10.646, 7.894, 23.766], [1.946, 1.938, 22.027], [5.377, 6.517, 22.098], [10.643, 9.141, 25.353], [0.846, 4.246, 20.39], [3.644, 5.366, 23.965], [9.462, 5.964, 19.667], [9.694, 2.357, 19.35], [1.892, 6.48, 24.25], [8.948, 1.4, 22.17], [9.187, 3.918, 21.654], [5.644, 3.819, 21.871], [8.893, 7.849, 25.723], [8.892, 10.29, 25.781], [5.558, 5.228, 20.396], [5.254, 1.288, 22.144], [10.473, 9.399, 17.813], [10.644, 2.641, 23.772], [10.581, 2.349, 21.309], [10.504, 9.382, 21.771], [3.802, 2.768, 21.569], [2.219, 9.24, 21.562], [5.394, 1.23, 24.251], [3.644, 7.893, 23.767], [1.892, 5.039, 25.777], [5.392, 5.04, 25.779], [5.292, 7.915, 18.53], [1.893, 1.23, 24.254], [8.894, 2.599, 25.727], [6.716, 7.022, 19.863], [5.104, 5.654, 18.201], [8.889, 5.039, 25.78], [7.141, 5.366, 23.964], [0.204, 1.952, 16.35], [7.146, 7.894, 23.766], [1.892, 7.848, 25.721], [7.145, 0.118, 23.964], [1.894, 10.289, 25.779], [5.424, 0.283, 20.401], [10.642, 3.894, 25.356], [3.722, 4.391, 20.327], [5.386, 9.022, 21.421], [8.747, 6.603, 22.194], [8.895, 1.231, 24.255], [10.64, 5.366, 23.966], [0.742, 4.518, 17.547], [0.589, 9.493, 14.358], [2.65, 9.659, 12.84], [3.783, 1.34, 17.528], [1.223, 5.676, 15.024], [2.919, 7.531, 14.937], [4.522, 9.07, 14.909], [0.597, 3.063, 13.814], [7.138, 9.411, 15.652], [3.286, 0.326, 15.641], [1.946, 9.172, 19.153], [5.006, 3.305, 17.201], [5.977, 7.695, 13.592], [0.511, 7.796, 15.907], [10.145, 4.119, 15.463], [0.245, 0.282, 20.469], [5.288, 7.766, 16.621], [9.006, 8.01, 18.901], [8.526, 9.128, 21.208], [1.922, 6.457, 22.132], [6.979, 1.776, 13.542], [1.013, 2.75, 11.774], [7.067, 2.541, 18.066], [5.892, 0.709, 17.193], [2.515, 5.46, 18.559], [1.42, 1.136, 14.668], [7.387, 7.138, 15.482], [1.823, 0.768, 18.314], [6.464, 3.921, 13.39], [7.016, 1.401, 20.105]]}, "notes_on_the_results": {"known_limit": "Where our DFT code holds a lanthanide's 4f shell in the core, it uses pslibrary's PAW files with an added f projector. That projector was set by agreement with VASP, so a repeat in VASP isn't wholly independent. "}, "run_times": ["melt and quench of 2 cells with the learned potential PET-MAD, 64 runs (174 atoms): 2,109 to 6,602 s each on 4 vCPUs (AMD EPYC, Intel Xeon).", "r²SCAN relaxation in our DFT code, 126 runs (174 atoms): 210 to 1,578 s each on 16 vCPUs (AMD EPYC, Intel Xeon).", "HSE06 single point in our DFT code, 4 runs (174 atoms): 785 to 1,140 s each on 16 vCPUs (AMD EPYC, Intel Xeon)."]}